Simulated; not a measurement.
{"step": "CH2CO* → CHCO* + H*", "face": "Ni(111)", "about": "Part of a network of reactions for the thermal atomic layer deposition of Ni on itself. The slab was cut from the crystal at rev-vdW-DF2's lattice (a = 3.497 Å), and is 6.1 Å thick, with its lowest 50% of atoms held. It's a magnet in rev-vdW-DF2, with up to 0.7 μB on an atom, and the learned potentials that proposed its structures take no spin. In rev-vdW-DF2's tests of this slab with Cl, CO and an adatom, a finer k-mesh than the energies' moved an energy of adsorption by up to 0.01 eV (0.8%), a wider cell (where the site was the same) by 0.007 eV (0.4%), and more held layers by 0.01 eV (0.6%), where the percentages are of those energies' mean size. r²SCAN+rVV10 makes the clean slab a stronger magnet than rev-vdW-DF2 does (0.81 μB an atom against 0.65), and can stand apart on it: counted from CH₄ and H₂, it puts a C atom 0.48 eV higher, against at most 0.13 on the pure metals without spin.", "method": "Plane-wave PAW DFT in our DFT code. rev-vdW-DF2 made the structures and vibrations, from starts that learned potentials proposed, and r²SCAN+rVV10, optB88-vdW and RPBE are single points on those structures. optB88-vdW is close kin to rev-vdW-DF2, so their agreement shows little, and RPBE has no dispersion, so it binds large fragments too weakly. A star marks what is adsorbed. Each fragment is alone in its cell on a clean face, where a film that grows is crowded and rough. Energies are electronic, with no zero-point energy unless they say so. The slab is Ni64, with its lowest 32 atoms held, in a cell of 0.85 nm² by 22.5 Å, with a dipole correction. Its k-mesh is 2×2 shifted for structures and 3×3 shifted for energies, which are extrapolated from a Gaussian smearing of 0.2 eV. Each energy had a search for lower electronic states. rev-vdW-DF2's also tested for a magnet, and the other methods have spin only where it found one. Wavenumbers are with the slab held still, so by the reduced mass the stretch of a bond to one of its atoms is too low, by up to about half where that atom is much the lighter. Reactants and products are each at their lowest found, and apart, from runs that aren't among those timed here. Free molecules and solids were relaxed in rev-vdW-DF2 too, in cells and meshes of their own, and each method has one cutoff for them and the slab. Atoms count as bonded within 1.22 times the sum of their covalent radii plus 0.1 Å, and hollows of different stacking aren't told apart.", "search": "The learned potential PET-MAD began 18 scans and 40 guesses with the bonds half made, and refined the lowest, which it also tried at 24 other places. Another learned potential climbed from 32 copies of the lowest tops. DFT tried 2 of the lowest paths, and a lower one may exist. Moves between sites and conformers are taken to be faster than the step. One calculator jumped between all these structures, which is the likely cause of any warning on its trajectory's energy.", "known_errors": ["Against 15 barriers of small molecules on Ru, Rh, Ir and NiAl, derived from measurements (three are those of functionals that match molecular beams, one of them RPBE), the mean absolute error was 0.41 eV (46% of the mean size) in rev-vdW-DF2, 0.50 (55%) in r²SCAN+rVV10, 0.35 (39%) in optB88-vdW and 0.16 (18%) in RPBE. On average rev-vdW-DF2 put the 7 from the gas 0.56 eV (77%) too low, the 5 splittings on the surface 0.29 eV (31%) too low and the 3 recombinations 0.28 eV (22%) too high. In rev-vdW-DF2, 29 differences between them of over 0.2 eV (0.87 on average) were 58% off, and 86% had the right sign. So rev-vdW-DF2 missed our pass mark (0.2 eV and 25%, with differences under 50% off and 85% right in sign). RPBE met it. Trends between faces are barely tested. No measured case had a halogen, a precursor or a large ligand, or was on Mo or a silicide.", "A random 162 steps were searched again on PET-MAD alone, about three times as hard and from another seed. In rev-vdW-DF2 its top was over 0.1 eV lower (about 14% of a typical barrier) in 24, and that much higher in 11. Only 10 of the lower ones were converged saddles that lead to the products, and those were at most 0.5 eV lower.", "As a test of the program alone, VASP made r²SCAN+rVV10 single points on the same structures for 1099 steps of smaller fragments without spin. Its barriers differed from our DFT code's by a mean 0.004 eV (0.6% of their mean size), and by at most 0.03."], "outcome": "The top is a saddle that was converged on DFT's forces, with a negative curvature along its mode. DFT relaxations from its two sides gave the structures before and after it. Those could stop at 0.05 eV/Å, so either may be a shelf and no true minimum.", "top_above_the_reactants_eV": {"rev-vdW-DF2": 0.43, "r²SCAN+rVV10": 0.49, "optB88-vdW": 0.55, "RPBE": 0.49, "range": "0.12 eV, 24% of their mean size (0.12 eV without RPBE)"}, "top_above_the_free_molecule_eV": {"rev-vdW-DF2": -0.97, "r²SCAN+rVV10": -1.16, "optB88-vdW": -0.78, "RPBE": 0.09, "range": "1.25 eV, 167% of their mean size (0.38 eV without RPBE)", "signs": "differ, but only by RPBE's"}, "reaction_energy_eV": {"rev-vdW-DF2": -0.42, "r²SCAN+rVV10": -0.39, "optB88-vdW": -0.33, "RPBE": -0.35, "range": "0.09 eV, 24% of their mean size (0.09 eV without RPBE)", "signs": "agree"}, "rates": {"about": "By transition-state theory, at kT/h over the highest in free energy of the top and the two sides, with no tunnelling, diffusion or count of equivalent paths. Where two fragments meet, a constant is per site, and is to be multiplied by both coverages. The adsorbate's atoms vibrate harmonically on a rigid slab, with imaginary modes and those under 50 cm⁻¹ raised to that, which understates the entropy of what is loosely bound.", "°C": [200, 300, 400], "forward": {"rev-vdW-DF2_zero_point_change_to_the_top_eV": -0.16, "rev-vdW-DF2_prefactor_over_the_top_at_300_°C_per_s": "9.8e+12", "log10_rate_constant_per_s": {"rev-vdW-DF2": [10.0, 10.6, 11.0], "r²SCAN+rVV10": [9.4, 10.1, 10.6], "optB88-vdW": [8.8, 9.6, 10.2], "RPBE": [9.4, 10.0, 10.5], "range": [1.2, 1.0, 0.8], "range_without_RPBE": [1.2, 1.0, 0.8]}}, "backward": {"rev-vdW-DF2_zero_point_change_to_the_top_eV": -0.04, "rev-vdW-DF2_prefactor_over_the_top_at_300_°C_per_s": "1.3e+13", "log10_rate_constant_per_s": {"rev-vdW-DF2": [4.4, 6.0, 7.1], "r²SCAN+rVV10": [4.1, 5.7, 6.8], "optB88-vdW": [4.1, 5.8, 6.9], "RPBE": [4.5, 6.1, 7.2], "range": [0.4, 0.4, 0.4], "range_without_RPBE": [0.3, 0.3, 0.3]}}, "from_the_gas": {"about": "Of an ideal gas that is trapped at every collision, and then either leaves or takes this step, on 15 sites a nm².", "collisions_per_site_and_s_at_10_Pa": [12000.0, 11000.0, 10000.0], "log10_chance_per_collision": {"rev-vdW-DF2": [0.0, 0.0, 0.0], "r²SCAN+rVV10": [0.0, 0.0, 0.0], "optB88-vdW": [0.0, 0.0, 0.0], "RPBE": [-4.3, -4.2, -4.2], "range": [4.3, 4.2, 4.2], "range_without_RPBE": [0.0, 0.0, 0.0]}}}, "in_rev-vdW-DF2": {"apart": {"CH2CO*": "C to 2 Ni; C to 3 Ni; O to 1 Ni", "CHCO*": "C to 3 Ni (×2); O to 1 Ni", "H*": "H to 3 Ni"}, "along_the_path": {"before": {"eV_against_the_top_on_the_structures_mesh": -0.42, "parting_C1–H3_Å": 1.12, "bonded": "C to 2 Ni; C to 3 Ni; O to 1 Ni"}, "top": {"eV_against_the_top_on_the_structures_mesh": 0.0, "parting_C1–H3_Å": 1.39, "bonded": "C to 3 Ni (×2); H to 2 Ni; O to 1 Ni"}, "after": {"eV_against_the_top_on_the_structures_mesh": -0.25, "parting_C1–H3_Å": 2.07, "bonded": "C to 3 Ni (×2); H to 3 Ni; O to 1 Ni"}}, "at_the_top": {"bonds_to_the_slab_Å": {"C1–Ni(s)": [2.01, 2.04, 2.15], "H3–Ni(s)": [1.75, 1.76], "C4–Ni(s)": [1.99, 2.0, 2.02], "O5–Ni(s)": [2.16]}, "own_bonds_Å": {"C1–H2": 1.1, "C1–H3": 1.39, "C1–C4": 1.44, "C4–O5": 1.25}, "bader_charge_e": -0.7, "bader_charges_e": {"C1": -0.32, "H2": 0.11, "H3": -0.02, "C4": 0.55, "O5": -1.01}, "work_function_eV": {"clean": 5.33, "with_it": 5.21}, "d_band_centre_of_the_bonded_atoms_when_clean_eV": -1.46, "moment_of_the_cell_μB": {"clean": 41.45, "with_it": 39.75}, "largest_move_of_a_slab_atom_Å": 0.12, "wavenumbers_cm-1": "615i 135 161 189 251 331 394 583 796 846 941 1006 1249 1507 2997", "structure_Å": "C1 0.00 0.00 1.50; H2 -0.30 0.35 2.50; H3 -1.11 -0.75 1.14; C4 1.22 -0.77 1.43; O5 2.09 -1.22 2.20; Ni(s) -1.24 0.64 0.06; Ni(s) -0.03 -1.62 0.08; Ni(s) 1.26 0.69 0.06; Ni(s) 2.49 -1.54 0.10"}}, "notes": ["No barrier was sought between the gas and its adsorbed state."], "run_times": ["a search for a fragment's poses with the learned potential PET-MAD (69 atoms): 278 s on 16 vCPUs (AMD EPYC).", "a search for a step's saddles with the learned potential PET-MAD (69 atoms): 1,090 s on 16 vCPUs (AMD EPYC).", "rev-vdW-DF2 search for a saddle and its ends in our DFT code, with the learned potential PET-MAD choosing the steps (69 atoms): 764 s on 16 vCPUs (AMD EPYC).", "rev-vdW-DF2 relaxation of a slab in our DFT code (64 atoms): 78 s on 16 vCPUs (AMD EPYC).", "rev-vdW-DF2 single point on a slab in our DFT code, with a search for lower electronic states, 3 runs (64 to 69 atoms): 145 to 304 s each on 16 vCPUs (AMD EPYC, Intel Xeon).", "r²SCAN+rVV10 single point on a slab in our DFT code, with a search for lower electronic states, 2 runs (64 to 69 atoms): 550 to 617 s each on 16 vCPUs (AMD EPYC, Intel Xeon).", "optB88-vdW single point on a slab in our DFT code, with a search for lower electronic states, 2 runs (64 to 69 atoms): 158 to 571 s each on 16 vCPUs (AMD EPYC, Intel Xeon).", "RPBE single point on a slab in our DFT code, with a search for lower electronic states, 2 runs (64 to 69 atoms): 192 to 316 s each on 16 vCPUs (Intel Xeon).", "searches for saddles and their ends with a learned potential, and not DFT (69 atoms): 12 s on one shared H100.", "rev-vdW-DF2 force constants of an adsorbate by finite differences in our DFT code (69 atoms): 733 s on 16 vCPUs (AMD EPYC)."]}